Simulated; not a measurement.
{"step": "CH3C(C)NC(CH2)NC(CH2)CH2* → CH3C(C)NCCH2* + CH2C(CH2)N*", "face": "η₂-CuAl(001)", "about": "Part of a network of reactions for the thermal atomic layer deposition of CuAl on itself. The slab was cut from the crystal at rev-vdW-DF2's lattice (a = 12.064, b = 4.085, c = 6.914 Å), and is 11.3 Å thick, with its lowest 70% of atoms held and Al and Cu outermost. That cell is monoclinic, with β = 124.9°. In rev-vdW-DF2 it had the lowest surface energy of 43 endings of 6 low-index faces that aren't polar, each in its smallest cell, at chemical potentials midway between those of the film's equilibria with its two neighbouring solids. In rev-vdW-DF2's tests of this slab with Cl, CO and an adatom, a finer k-mesh than the energies' moved an energy of adsorption by up to 0.02 eV (1.6%), a wider cell (where the site was the same) by 0.01 eV (1.1%), and more held layers by 0.05 eV (3.6%), where the percentages are of those energies' mean size. The film is taken to be this form of the crystal, though it may grow in another, or be amorphous.", "method": "Plane-wave PAW DFT in our DFT code. rev-vdW-DF2 made the structures and vibrations, from starts that learned potentials proposed, and r²SCAN+rVV10, optB88-vdW and RPBE are single points on those structures. optB88-vdW is close kin to rev-vdW-DF2, so their agreement shows little, and RPBE has no dispersion, so it binds large fragments too weakly. A star marks what is adsorbed. Each fragment is alone in its cell on a clean face, where a film that grows is crowded and rough. Energies are electronic, with no zero-point energy unless they say so. The slab is Al72Cu66, with its lowest 96 atoms held, in a cell of 1.48 nm² by 30 Å, with a dipole correction. Its k-mesh is 2×2 shifted for structures and 3×3 shifted for energies, which are extrapolated from a Gaussian smearing of 0.2 eV. Each energy had a search for lower electronic states. rev-vdW-DF2's also tested for a magnet, and the other methods have spin only where it found one. Wavenumbers are with the slab held still, so by the reduced mass the stretch of a bond to one of its atoms is too low, by up to about half where that atom is much the lighter. Reactants and products are each at their lowest found, and apart, from runs that aren't among those timed here. Atoms count as bonded within 1.22 times the sum of their covalent radii plus 0.1 Å, and hollows of different stacking aren't told apart.", "search": "The learned potential PET-MAD began 18 scans and 40 guesses with the bonds half made, and refined the lowest, which it also tried at 24 other places. Another learned potential climbed from 32 copies of the lowest tops. DFT tried 1 of the lowest paths, and a lower one may exist. Moves between sites and conformers are taken to be faster than the step. One calculator jumped between all these structures, which is the likely cause of any warning on its trajectory's energy.", "known_errors": ["Against 15 barriers of small molecules on Ru, Rh, Ir and NiAl, derived from measurements (three are those of functionals that match molecular beams, one of them RPBE), the mean absolute error was 0.41 eV (46% of the mean size) in rev-vdW-DF2, 0.50 (55%) in r²SCAN+rVV10, 0.35 (39%) in optB88-vdW and 0.16 (18%) in RPBE. On average rev-vdW-DF2 put the 7 from the gas 0.56 eV (77%) too low, the 5 splittings on the surface 0.29 eV (31%) too low and the 3 recombinations 0.28 eV (22%) too high. In rev-vdW-DF2, 29 differences between them of over 0.2 eV (0.87 on average) were 58% off, and 86% had the right sign. So rev-vdW-DF2 missed our pass mark (0.2 eV and 25%, with differences under 50% off and 85% right in sign). RPBE met it. Trends between faces are barely tested. No measured case had a halogen, a precursor or a large ligand, or was on Mo or a silicide.", "A random 162 steps were searched again on PET-MAD alone, about three times as hard and from another seed. In rev-vdW-DF2 its top was over 0.1 eV lower (about 14% of a typical barrier) in 24, and that much higher in 11. Only 10 of the lower ones were converged saddles that lead to the products, and those were at most 0.5 eV lower.", "As a test of the program alone, VASP made r²SCAN+rVV10 single points on the same structures for 1099 steps of smaller fragments without spin. Its barriers differed from our DFT code's by a mean 0.004 eV (0.6% of their mean size), and by at most 0.03."], "outcome": "The top is a saddle that was converged on DFT's forces, with a negative curvature along its mode. DFT relaxations from its two sides gave the structures before and after it. Those could stop at 0.05 eV/Å, so either may be a shelf and no true minimum.", "top_above_the_reactants_eV": {"rev-vdW-DF2": 1.23, "r²SCAN+rVV10": 1.36, "optB88-vdW": 1.16, "RPBE": 1.02, "range": "0.34 eV, 29% of their mean size (0.20 eV without RPBE)"}, "reaction_energy_eV": {"rev-vdW-DF2": -0.6, "r²SCAN+rVV10": -0.58, "optB88-vdW": -0.75, "RPBE": -0.7, "range": "0.17 eV, 26% of their mean size (0.17 eV without RPBE)", "signs": "agree"}, "rates": {"about": "By transition-state theory, at kT/h over the highest in free energy of the top and the two sides, with no tunnelling, diffusion or count of equivalent paths. Where two fragments meet, a constant is per site, and is to be multiplied by both coverages. The adsorbate's atoms vibrate harmonically on a rigid slab, with imaginary modes and those under 50 cm⁻¹ raised to that, which understates the entropy of what is loosely bound.", "°C": [200, 300, 400], "forward": {"rev-vdW-DF2_zero_point_change_to_the_top_eV": -0.12, "rev-vdW-DF2_prefactor_over_the_top_at_300_°C_per_s": "3.5e+13", "log10_rate_constant_per_s": {"rev-vdW-DF2": [1.6, 3.8, 5.3], "r²SCAN+rVV10": [0.2, 2.6, 4.3], "optB88-vdW": [2.3, 4.4, 5.8], "RPBE": [3.8, 5.6, 6.9], "range": [3.6, 3.0, 2.6], "range_without_RPBE": [2.1, 1.8, 1.5]}}, "backward": {"rev-vdW-DF2_zero_point_change_to_the_top_eV": -0.06, "rev-vdW-DF2_prefactor_over_the_top_at_300_°C_per_s": "5.5e+13", "log10_rate_constant_per_s": {"rev-vdW-DF2": [-5.2, -1.8, 0.6], "r²SCAN+rVV10": [-6.3, -2.7, -0.2], "optB88-vdW": [-6.0, -2.5, 0.0], "RPBE": [-4.0, -0.8, 1.4], "range": [2.3, 1.9, 1.6], "range_without_RPBE": [1.1, 0.9, 0.8]}}}, "in_rev-vdW-DF2": {"apart": {"CH3C(C)NC(CH2)NC(CH2)CH2*": "C to 2 Al and 2 Cu; C to 1 Al (×3); N to 1 Al (×2); C to 1 Cu", "CH2C(CH2)N*": "C to 1 Al (×2); N to 1 Al and 1 Cu", "CH3C(C)NCCH2*": "C to 2 Al and 2 Cu; C to 1 Al and 1 Cu; N to 1 Al; C to 1 Al (×2)"}, "along_the_path": {"before": {"eV_against_the_top_on_the_structures_mesh": -0.9, "parting_C8–N12_Å": 1.46, "bonded": "C to 2 Al and 2 Cu; C to 1 Al (×2); N to 2 Al"}, "top": {"eV_against_the_top_on_the_structures_mesh": 0.0, "parting_C8–N12_Å": 2.21, "bonded": "C to 2 Al and 2 Cu; C to 1 Al (×2); N to 2 Al; C to 1 Cu"}, "after": {"eV_against_the_top_on_the_structures_mesh": -0.18, "parting_C8–N12_Å": 3.05, "bonded": "C to 2 Al and 2 Cu; C to 1 Al (×2); N to 2 Al; C to 1 Cu"}}, "at_the_top": {"bonds_to_the_slab_Å": {"C1–Al(s)": [2.02, 2.04], "C1–Cu(s)": [2.16, 2.16], "C9–Al(s)": [2.18], "N12–Al(s)": [1.95, 1.97], "C14–Al(s)": [2.1], "C17–Cu(s)": [2.21]}, "own_bonds_Å": {"C1–C2": 1.41, "C2–C3": 1.5, "C2–N7": 1.37, "N7–C8": 1.22, "C8–C9": 1.41, "N12–C13": 1.39, "C13–C14": 1.46, "C13–C17": 1.43}, "bader_charge_e": -3.63, "bader_charges_e": {"C1": -1.38, "C2": 0.46, "C3": 0.03, "N7": -1.34, "C8": 0.78, "C9": -0.4, "N12": -1.59, "C13": 0.38, "C14": -0.56, "C17": -0.2}, "work_function_eV": {"clean": 4.1, "with_it": 3.75}, "d_band_centre_of_the_bonded_atoms_when_clean_eV": -3.42, "largest_move_of_a_slab_atom_Å": 0.69, "wavenumbers_cm-1": "217i 60 80 117 148 156 204 226 233 246 274 295 321 351 371 419 458 471 484 509 599 608 645 657 672 726 778 813 860 886 903 947 987 992 1008 1032 1053 1228 1254 1289 1300 1349 1377 1414 1419 1429 1446 1832 2923 2953 2969 2974 3012 3022 3026 3034 3087", "structure_Å": "C1 0.00 0.00 1.00; C2 0.02 0.25 2.39; C3 -0.33 -0.75 3.46; H4 -0.98 -0.30 4.22; H5 0.58 -1.10 3.97; H6 -0.82 -1.63 3.02; N7 0.36 1.50 2.85; C8 0.95 2.50 2.50; C9 0.85 3.89 2.26; H10 0.08 4.35 2.90; H11 1.80 4.44 2.31; N12 2.73 1.84 1.37; C13 3.81 1.24 1.99; C14 3.88 -0.22 2.09; H15 2.90 -0.72 2.15; H16 4.56 -0.58 2.88; C17 5.01 1.99 2.18; H18 5.81 1.52 2.76; H19 4.89 3.06 2.40; Al(s) 1.69 0.74 0.14; Cu(s) -0.66 1.70 -0.15; Cu(s) 0.57 -1.86 0.07; Al(s) -1.64 -0.65 0.02; Al(s) 0.12 4.16 0.23; Al(s) 3.41 3.19 0.10; Al(s) 4.76 -0.62 0.24; Cu(s) 5.63 1.87 0.07"}}, "notes": ["Whatever has over nine atoms other than H is in a wider cell than the rest. Each energy is taken against its own cell's clean slab."], "run_times": ["a search for a fragment's poses with the learned potential PET-MAD (157 atoms): 1,693 s on 16 vCPUs (Intel Xeon).", "a search for a step's saddles with the learned potential PET-MAD (157 atoms): 1,973 s on 16 vCPUs (Intel Xeon).", "rev-vdW-DF2 search for a saddle and its ends in our DFT code, with the learned potential PET-MAD choosing the steps (157 atoms): 2,929 s on 16 vCPUs (Intel Xeon).", "rev-vdW-DF2 relaxation of a slab in our DFT code (138 atoms): 83 s on 16 vCPUs (AMD EPYC).", "rev-vdW-DF2 single point on a slab in our DFT code, with a search for lower electronic states, 3 runs (138 to 157 atoms): 58 to 2,550 s each on 16 vCPUs (AMD EPYC, Intel Xeon).", "r²SCAN+rVV10 single point on a slab in our DFT code, with a search for lower electronic states, 2 runs (138 to 157 atoms): 311 to 381 s each on 16 vCPUs (AMD EPYC).", "optB88-vdW single point on a slab in our DFT code, with a search for lower electronic states, 2 runs (138 to 157 atoms): 102 to 238 s each on 16 vCPUs (AMD EPYC, Intel Xeon).", "RPBE single point on a slab in our DFT code, with a search for lower electronic states, 2 runs (138 to 157 atoms): 166 to 278 s each on 16 vCPUs (Intel Xeon).", "searches for saddles and their ends with a learned potential, and not DFT (157 atoms): 12 s on one shared H100.", "rev-vdW-DF2 force constants of an adsorbate by finite differences in our DFT code, 4 runs (157 atoms): 1,183 to 2,760 s each on 16 vCPUs (AMD EPYC, Intel Xeon)."]}